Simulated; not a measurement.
{"formula": "NaLiLa2Ti4O12", "space_group": "P1", "property": "orbital make-up of the electronic states", "method": {"name": "r²SCAN, with Löwdin's projections of the states", "program": "our DFT code", "known_error": "In our tests on 61 crystals, our DFT code and VASP agreed within 0.05 eV on a centre and 1 point on a share nine times in ten, but another choice of orbitals often changes a share by 10 to 60% of itself, and typically moves a centre by 0.1 eV, or by 0.3 for an early metal's d and 0.7 for a metal's p."}, "notes": ["Our DFT code projects the states on free atoms' orbitals, made orthogonal by Löwdin's method, and our own script averages over energy, so counts and shares are approximate.", "A shell's centre is the mean energy of the middle 80% of its filled states, over all its element's atoms, and its marks are the means around their 10% and 90% points. Its count includes its share of the bonds, so a formally empty shell has one too.", "What a shell has below the lowest energy that is counted, as in the 2s bands of N, O and F, is left out, so its count can be short.", "Energies are from the valence-band top, and states are counted down to −12 eV. A shell may have gaps between its marks, so its centre is a mean and needn't be a level. Weight in a distant band can pull a mark far out, and the centre too.", "The shares of the highest filled and the lowest empty state are means over any states that are degenerate with them. Those within 0.3 eV can differ, since a flatter band nearby can outweigh that state.", "The rest of the states lies in shells that aren't named, such as most elements' outer s, or in no orbital, as between the atoms. Most metals' empty p shells aren't projected on, so their neighbours' counts and shares take in part of that weight.", "The d shell of La is wide enough to take in part of the neighbours' states, so its weight in the filled states can be too high.", "The f shell of La is empty in the free atom, so its count is mixed in from other states, and its weight in the filled states depends much on the projection.", "r²SCAN puts the empty f levels of La too low, so their share of the lowest empty states can be too high.", "The remaining notes are on the crystal's structure and ground state.", "The gap in r²SCAN is typically 20 to 30% too narrow, by our tests."], "caution": "The crystal's structure or ground state is in some doubt; see the notes after the results.", "values": {"filled_shells": {"La 5d": {"electrons_per_atom": 1.1, "centre_eV": -2.9, "lower_mark_eV": -4.2, "upper_mark_eV": -1.1}, "La 4f": {"electrons_per_atom": 0.2, "centre_eV": -1.77, "lower_mark_eV": -3.6, "upper_mark_eV": -0.6}, "Ti 3d": {"electrons_per_atom": 2.0, "centre_eV": -3.19, "lower_mark_eV": -4.2, "upper_mark_eV": -1.5}, "O 2p": {"electrons_per_atom": 4.9, "centre_eV": -2.24, "lower_mark_eV": -4.0, "upper_mark_eV": -0.6}}, "shares_within_0.3_eV_of_the_valence_band_top_percent": {"O 2p": 96, "Ti 3d": 1, "La 4f": 1, "La 5d": 1, "the rest": 1}, "shares_within_0.3_eV_of_the_conduction_band_bottom_percent": {"Ti 3d": 87, "O 2p": 7, "La 4f": 3, "La 5d": 2, "the rest": 1}, "shares_of_the_highest_filled_state_percent": {"O 2p": 96, "Ti 3d": 2, "La 5d": 1, "La 4f": 1, "the rest": 1}, "shares_of_the_lowest_empty_state_percent": {"Ti 3d": 96, "O 2p": 2, "La 4f": 1, "La 5d": 1, "the rest": 1}}, "structure": {"cell": {"a": 5.407, "b": 5.407, "c": 7.918, "alpha": 89.48, "beta": 89.55, "gamma": 89.34}, "sites": [["Na", "1a", 0.003, -0.0038, 0.0017], ["Li", "1a", 0.0602, 0.0585, 0.5611], ["La", "1a", 0.5048, 0.4958, 0.9836], ["La", "1a", 0.525, 0.5155, 0.4784], ["Ti", "1a", 0.0125, 0.5193, 0.7358], ["Ti", "1a", 0.0154, 0.4965, 0.2398], ["Ti", "1a", 0.505, 0.0065, 0.2397], ["Ti", "1a", 0.5221, 0.0063, 0.7367], ["O", "1a", 0.0478, 0.441, 0.4681], ["O", "1a", 0.2398, 0.2277, 0.7563], ["O", "1a", 0.2462, 0.236, 0.1706], ["O", "1a", 0.2871, 0.7165, 0.2179], ["O", "1a", 0.3167, 0.7111, 0.72], ["O", "1a", 0.4517, 0.0372, 0.4681], ["O", "1a", 0.5605, 0.9662, 0.9641], ["O", "1a", 0.7244, 0.3042, 0.7196], ["O", "1a", 0.7274, 0.2762, 0.2174], ["O", "1a", 0.7644, 0.7537, 0.2567], ["O", "1a", 0.8064, 0.795, 0.666], ["O", "1a", 0.9771, 0.5516, 0.9639]], "relaxed_in": "r²SCAN", "starting_structure": "a calculated one from the Alexandria database"}, "ground_state": {"method": "r²SCAN", "program": "our DFT code", "energy_above_hull_meV_per_atom": 31, "magnetic_order": "none"}, "notes_on_the_results": {"notes": ["The remaining notes are on the crystal's structure and ground state.", "The crystal's structure is within 0.1 Å of space group Cm.", "Learned potentials relaxed some other structures of this formula and put them higher, and DFT didn't calculate them, so one may still be lower."]}, "run_times": {"this_property": ["Our DFT code, r²SCAN single point with density of states (20 atoms, 100 k-points, 700-point k-mesh for the density of states): 2.8 min on 16 vCPUs (Intel Xeon)."]}}